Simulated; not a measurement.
{"formula": "GaV2O6", "space_group": "P4_2nm", "property": "electric field gradients and quadrupole couplings", "method": {"name": "r²SCAN+U (U = 1 eV on V)", "program": "dft", "known_error": "In our tests on 74 crystals, none a known magnet or with a U, 83 quadrupole couplings lay typically 10% from the measured ones, but small ones can be far off, and in four salts with nearly degenerate d orbitals Fe's Mössbauer splittings were mostly 1.6 to 3 times too large."}, "notes": ["The gradients are for atoms at rest. Vzz is the tensor's principal value of largest size. A coupling is the size of eQVzz/h, for the isotope's tabulated quadrupole moment Q (Stone, IAEA, INDC(NDS)-0833, 2021). A site's number counts its element's sites in the structure's order.", "The gradients are those of the magnetic state, whose order, uneven filling of the orbitals or slight distortion can give a site a gradient or an asymmetry that the structure's symmetry forbids. Where it makes a site's atoms differ, the largest is given. An NQR line leaves out the hyperfine field of that order, which would split it.", "The remaining notes are on the crystal's structure and ground state.", "r²SCAN+U can choose the wrong magnetic order, or give one to a crystal that really has none.", "A U can give moments to a compound with one d electron that really has none, as it does the metal SrVO₃, and VO₂, whose ions really pair.", "With a U, an order of the d orbitals can distort a crystal far more than it really does."], "caution": "Some of these results are doubtful; see the notes after them.", "values": {"sites": {"Ga": {"Vzz_1e21_V_per_m2": -0.92, "asymmetry": 0.55, "Vzz_axis": "along c", "isotope": "69Ga", "quadrupole_coupling_size_MHz": 3.81, "highest_NQR_line_MHz": 2.0}, "V1": {"Vzz_1e21_V_per_m2": 4.12, "asymmetry": 0.26, "isotope": "51V", "quadrupole_coupling_size_MHz": 5.18, "highest_NQR_line_MHz": 1.1}, "V2": {"Vzz_1e21_V_per_m2": -2.26, "asymmetry": 0.93, "isotope": "51V", "quadrupole_coupling_size_MHz": 2.84, "highest_NQR_line_MHz": 0.552}, "O1": {"Vzz_1e21_V_per_m2": -3.85, "asymmetry": 0.63, "isotope": "17O", "quadrupole_coupling_size_MHz": 2.39, "highest_NQR_line_MHz": 0.671}, "O2": {"Vzz_1e21_V_per_m2": -4.92, "asymmetry": 0.32, "isotope": "17O", "quadrupole_coupling_size_MHz": 3.04, "highest_NQR_line_MHz": 0.895}, "O3": {"Vzz_1e21_V_per_m2": -4.81, "asymmetry": 0.63, "isotope": "17O", "quadrupole_coupling_size_MHz": 2.98, "highest_NQR_line_MHz": 0.837}}}, "structure": {"cell": {"a": 4.475, "c": 8.791}, "sites": [["Ga", "2a", 0, 0, 0], ["V", "2a", 0, 0, 0.3309], ["V", "2a", 0, 0, 0.6581], ["O", "4c", 0.1935, 0.1935, 0.5122], ["O", "4c", 0.2034, 0.2034, 0.8328], ["O", "4c", 0.2041, 0.2041, 0.1724]], "relaxed_in": "r²SCAN+U (U = 1 eV on V)", "starting_structure": "a calculated one from the Alexandria database"}, "ground_state": {"method": "r²SCAN+U", "program": "dft", "energy_above_hull_meV_per_atom": 60, "magnetic_order": "antiferromagnetic", "kind_of_order_is_decided_in_this_method": false}, "notes_on_the_results": {"notes": ["By Löwdin's projections, Ga's p orbital along the axis of Vzz holds 0.45 electrons, and the two across it 0.43 each on average. These counts move charge from anions to cations, so they compare only between sites with like neighbours, and to about 0.03 electron. In our tests an imbalance of under 0.2 electron followed the gradient poorly.", "Where the asymmetry is near 1, Vzz's sign and axis say little.", "The remaining notes are on the crystal's structure and ground state.", "The crystal's relaxation began in space group P4_2/mnm with 18 atoms in the primitive cell, and didn't keep that symmetry.", "The magnetic order is undecided, since the lowest states are too close to rank with confidence.", "The gap depends on the order: in r²SCAN+U and on the same k-points, another state, with a net moment of 1.0 μB per formula unit, has a gap that is 0.38 eV narrower.", "The electrons with a U may settle in several states, and this is the lowest that a search found in this cell."]}, "run_times": {"this_property": ["r²SCAN+U single point with electric field gradients (36 atoms, 147 k-points, spin-polarised): 32 s on 16 vCPUs (AMD EPYC).", "r²SCAN+U single point (36 atoms, 147 k-points, spin-polarised): 42 s on 16 vCPUs (AMD EPYC).", "Together these used 20 vCPU-minutes."]}}